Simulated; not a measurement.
{"formula": "C8H10FN3O5", "space_group": "P2_1", "property": "band gap under pressure", "method": {"name": "r²SCAN+rVV10, from cells of slightly less and more volume with the shape and atoms relaxed, at 0 K", "program": "dft", "known_error": "In our tests of r²SCAN on nine mostly stiff crystals without moments, the gap's dE/d ln V was on average 1.0 eV from the measured one and its dE/dP 7 meV per GPa, though a soft crystal's error per GPa can be many times that."}, "notes": ["Its molecules, chains or layers are only weakly bound to one another, so the modulus, and any slope per GPa, is rough.", "The remaining notes are on the crystal's structure and ground state.", "In a crystal of molecules, the gap in r²SCAN+rVV10 was typically 35 to 45% narrower than by G₀W₀ in our tests."], "caution": "Some of these results are doubtful; see the notes after them.", "structure": {"cell": {"a": 4.734, "b": 10.743, "c": 9.391, "beta": 98.61}, "sites": [["C", "2a", 0.1122, 0, 0.366], ["C", "2a", 0.1643, 0.028, 0.8904], ["C", "2a", 0.1967, 0.0948, 0.2604], ["C", "2a", 0.2517, 0.402, 0.2016], ["C", "2a", 0.253, 0.3647, 0.0524], ["C", "2a", 0.243, 0.772, 0.3858], ["C", "2a", 0.3382, 0.0184, 0.1527], ["C", "2a", 0.3478, 0.9024, 0.3667], ["H", "2a", 0.0075, 0.5065, 0.323], ["H", "2a", 0.0949, 0.4599, 0.6777], ["H", "2a", 0.0564, 0.7538, 0.3042], ["H", "2a", 0.179, 0.7641, 0.4923], ["H", "2a", 0.2624, 0.1002, 0.5341], ["H", "2a", 0.3503, 0.1617, 0.3152], ["H", "2a", 0.4139, 0.3001, 0.0266], ["H", "2a", 0.4996, 0.175, 0.7206], ["H", "2a", 0.5086, 0.0687, 0.1117], ["H", "2a", 0.4726, 0.424, 0.5493], ["O", "2a", 0.0888, 0.0511, 0.5019], ["O", "2a", 0.3517, 0.1028, 0.8725], ["O", "2a", 0.4255, 0.3667, 0.3028], ["O", "2a", 0.4462, 0.9118, 0.2277], ["O", "2a", 0.4578, 0.681, 0.3773], ["N", "2a", 0.0304, 0.4817, 0.2191], ["N", "2a", 0.0685, 0.403, 0.9472], ["N", "2a", 0.1351, 0.9826, 0.0256], ["F", "2a", 0.0353, 0.6632, 0.8074]], "relaxed_in": "r²SCAN+rVV10", "starting_structure": "a measured one from the Crystallography Open Database"}, "values": {"gap_slope_with_pressure_meV_per_GPa": -40.3, "gap_slope_with_log_volume_eV": 0.66, "least_direct_gap_slope_with_log_volume_eV": 0.72, "hydrostatic_bulk_modulus_GPa": 16.4}, "ground_state": {"method": "r²SCAN+rVV10", "program": "dft", "energy_above_hull_meV_per_atom": 286, "band_gap_eV": 3.34, "magnetic_order": "none"}, "notes_on_the_results": {"notes": ["With 2% less and more volume (steps of 0.02 in ln V), and the shape and atoms relaxed, the pressure changes by +0.36 and −0.30 GPa, which is a bulk modulus of 16.4 GPa. Each 1% of volume changes a by 0.62%, b by 0.30% and c by 0.06%, and the angles too.", "The r²SCAN+rVV10 gap changes by −14 meV when squeezed and by +13 meV when stretched, so dE/d ln V is 0.66 eV and dE/dP is −40.3 meV per GPa.", "The least direct gap changes by −15 meV when squeezed and by +14 meV when stretched, so its dE/d ln V is 0.72 eV and its dE/dP is −43.7 meV per GPa.", "A slope of under 1 eV in the volume is within the method's error, so even its sign is unsure.", "The remaining notes are on the crystal's structure and ground state.", "Its volume ends 7% smaller than in the measured structure from which it began. The calculation leaves out thermal and zero-point expansion."]}, "run_times": {"this_property": ["r²SCAN+rVV10 relaxation in a fixed cell, 7 runs (54 atoms, 84 k-points): from 31 s (1 step) to 3.0 min (8 steps) on 16 vCPUs (Intel Xeon), summing to 12 min.", "r²SCAN+rVV10 single point with band energies, 3 runs (54 atoms, 24 k-points): from 26 s (bands at 28 k-points) to 48 s (bands at 69 k-points) on 16 vCPUs (Intel Xeon), summing to 1.9 min.", "Together these used 3.7 vCPU-hours."]}}